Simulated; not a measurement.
{"formula": "Tl2Pb2Se3", "space_group": "C2/m", "property": "refractive index and optical absorption", "method": {"name": "r²SCAN with spin–orbit coupling, by independent particles, with the shift that would give HSE06's gap without the coupling, and without excitons, local fields or phonons", "program": "dft", "known_error": "In our tests it missed 15 measured gaps of compounds of Tl, Pb or Bi by 0.4 eV on average, mostly too low, and eight refractive indices were 4% too high."}, "notes": ["Each transition is smeared by 0.1 eV, which limits how well an onset is placed.", "The remaining notes are on the crystal's structure and ground state.", "The ground state's two gaps alone don't show whether spin–orbit coupling has inverted the bands.", "Without spin–orbit coupling, the gap in r²SCAN+rVV10 of a compound of Pb, Bi or Po can be far wider than the real one, as it is in PbTe and Bi₂Te₃.", "With spin–orbit coupling a gap in r²SCAN+rVV10 is usually too narrow, unless the bands are inverted, so it needn't be nearer the real one than the gap without."], "structure": {"cell": {"a": 14.459, "b": 4.318, "c": 6.818, "beta": 93.45}, "sites": [["Tl", "4i", 0.109, 0, 0.4049], ["Pb", "4i", 0.3685, 0, 0.1351], ["Se", "2a", 0, 0, 0], ["Se", "4i", 0.2746, 0, 0.7646]], "relaxed_in": "r²SCAN+rVV10", "starting_structure": "a calculated one from the Alexandria database"}, "values": {"refractive_index_at_long_wavelengths": 3.97, "electronic_permittivity": 15.8, "refractive_index_at_589_nm": 4.72, "refractive_index_at_589_nm_by_polarisation": {"at 23° from a": 4.62, "along b": 4.63, "at 19° from c": 4.91}, "birefringence_at_long_wavelengths": 0.381, "birefringence_at_589_nm": 0.286, "abbe_number": null, "onset_of_direct_absorption_at_1_per_μm_eV": 1.05, "onset_above_band_gap_eV": 0.58, "onset_of_direct_absorption_at_10_per_μm_eV": 1.5, "direct_absorption_at_589_nm_per_μm": 45, "efficiency_of_an_ideal_solar_cell_0.5_μm_thick_by_direct_absorption_percent": 9.5}, "ground_state": {"method": "r²SCAN+rVV10", "program": "dft", "energy_above_hull_meV_per_atom": 32, "magnetic_order": "none"}, "notes_on_the_results": {"notes": ["Every transition is moved up by 0.11 eV, which without the coupling would make the least direct gap 1.20 eV, as in HSE06. The coupling narrows r²SCAN's least direct gap by 0.43 eV, to 0.66 eV, which the shift makes 0.77 eV. It narrows r²SCAN's band gap by 0.18 eV, and the same change turns the 0.65 eV in HSE06 into 0.47 eV.", "The polarisations' onsets lie close together: their spread, from where one reaches 1 per μm to where all do, is 0.07 eV.", "Up to 8 eV, the mean ε₂, smoothed by 0.1 eV, has a peak of 22 at 3.0 eV.", "Light of 589 nm lies above the direct gap, so the index there is the real part of a complex one, which we haven't tested and which can change fast with the wavelength. The mean index doesn't rise from 656 nm to 486, where it is 5.03 and 4.04, so it has no Abbe number.", "Sunlight (AM1.5G) offers 66.8 mA/cm² above the band gap of 0.47 eV, of which a film 500 nm thick on a mirror, with no reflection at its front, absorbs 48.7 by direct transitions. With only the radiative loss of a perfect absorber with that gap, a film's efficiency would be 9.5%.", "Without the coupling, by the same functional and shift, absorption would reach 1 per μm at 1.41 eV, which is 0.76 eV above its band gap of 0.65 eV; the spread between polarisations would be 0.27 eV; at 589 nm the absorption would be 24 per μm and the index 5.11; a film's efficiency would be 11.4%."]}, "run_times": {"this_property": ["r²SCAN single point, 2 runs (7 atoms): 6 s (48 k-points) and 20 s (200 k-points) on 4 vCPUs (Intel Xeon 6975P-C).", "r²SCAN single point with band energies, 3 runs (7 atoms, 135 k-points): from 13 s (bands at 11 k-points) to 36 s (bands at 197 k-points) on 4 vCPUs (Intel Xeon), summing to 82 s.", "HSE06 single point with band energies (7 atoms, 80 k-points, bands at 9 k-points): 15 s on 16 vCPUs (AMD EPYC).", "r²SCAN+SOC single point with band energies (7 atoms, 80 k-points, with a search for the band edges over many further k-points): 17 s on 16 vCPUs (Intel Xeon).", "r²SCAN+SOC ground state and band symmetries (7 atoms, 144 k-points): 63 s on 16 vCPUs (Intel Xeon).", "r²SCAN+SOC single point with independent-particle optics (7 atoms, 270 k-points, 2,160-point k-mesh for the optics, 178 bands): 8.5 min on 16 vCPUs (Intel Xeon).", "r²SCAN single point with independent-particle optics (7 atoms, 270 k-points, 2,160-point k-mesh for the optics, 89 bands): 40 s on 16 vCPUs (AMD EPYC).", "r²SCAN single point with independent-particle optics (7 atoms, 162 k-points, 89 bands, k·p interpolation between the k-points): 72 s on 4 vCPUs (Intel Xeon).", "Together these used 3.1 vCPU-hours."]}}